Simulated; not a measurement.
{"formula": "SrZrBi3", "space_group": "Pbcm", "property": "Bader charges", "method": {"name": "r²SCAN+rVV10, with Bader's analysis of the density", "program": "our DFT code", "known_error": "In our tests on over 100 crystals, our DFT code's and VASP's mean charges of an element differed by 0.01 e in the median, and by about 0.3 e at most, in perchlorates, where our DFT code's match a calculation with all the electrons."}, "notes": ["Sites are numbered by element in the order of the structure's list, and are given only where an element's atoms differ by 0.05 e or more.", "A Bader charge is not an oxidation state: in a salt it's usually smaller, and in an alloy it also counts how the atoms share the space.", "Our own script averages the atoms' charges, and gives any maximum of the density on a bond between two like atoms of a non-metal or metalloid to those atoms.", "Electrons between the atoms, as in an electride, count as an atom's unless the density has a maximum there.", "The values leave out spin–orbit coupling."], "structure": {"cell": {"a": 14.466, "b": 6.548, "c": 6.658}, "sites": [["Sr", "4d", 0.1852, 0.0174, 0.25], ["Zr", "4c", 0.5893, 0.25, 0], ["Bi", "4c", 0.9942, 0.25, 0], ["Bi", "4d", 0.2766, 0.5087, 0.25], ["Bi", "4d", 0.4248, 0.1276, 0.25]], "relaxed_in": "r²SCAN+rVV10", "starting_structure": "a calculated one from the Alexandria database"}, "values": {"mean_charges_e": {"Sr": 1.38, "Zr": 1.28, "Bi": -0.89}, "charges_of_unlike_sites_e": {"Bi1": -0.6, "Bi2": -1.16, "Bi3": -0.91}, "mean_basin_volumes_Å3": {"Sr": 21.1, "Zr": 17.3, "Bi": 39.8}}, "ground_state": {"method": "r²SCAN+rVV10", "program": "our DFT code", "energy_above_hull_meV_per_atom": 48, "magnetic_order": "none"}, "run_times": {"this_property": ["Our DFT code, r²SCAN+rVV10 single point with Bader charges (20 atoms, 168 k-points): 43 s on 16 vCPUs (Intel Xeon)."]}}